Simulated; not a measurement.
{"material": "RuGa on InGaAs₂(110)", "family": "metallic compounds on III–V and II–VI semiconductors", "design": {"semiconductor": "InGaAs2", "face": "(110)", "contact": "RuGa"}, "name": "RuGa on InGaAs₂(110)", "semiconductor": "InGaAs2", "semiconductor_face": "(110)", "contact": "RuGa", "contact_structure": "relaxed from COD 1523920", "contact_space_group": "Pm-3m", "spin": "none, so any magnetic order is left out", "terminating_element": null, "segregated_element": null, "method": "Periodic cells of alternating semiconductor and contact, each with two interfaces and its own orientation of the contact, which takes the strain. The learned potential PET-MAD chose each cell's endings and arrangement. Our DFT code then relaxed all but the semiconductor's middle in r²SCAN (PAW, 480 eV). A barrier joins r²SCAN's Fermi level to the bulk's HSE06 band edges through the electrostatic potential in that middle, with spin–orbit coupling in the valence edge. It and the interface energy are means of the cell's two interfaces. The interface energy is against the bulk semiconductor and the strained contact, whose strain energy is the learned potential's, at the chemical potentials given, which are in the middle of any range that is left free, and against the pure element for any added atoms. That with no reservoir has each cell at the potentials that favour it least, of those that the two crystals allow with the difference between the two mixed elements held as given. A relaxation has settled once its forces are under 0.12 eV/Å and the next step promises under 0.03 eV, or once they are under 0.35 eV/Å and two steps have gained under 0.03 eV.", "check_against_measurements": {"summary": "This method failed its comparison with measurements on such contacts. Against 47 published barriers of cleanly laid contacts on III–V crystals, nearly all pure metals and two on an antimony-covered face, it was 0.30 eV off (root mean square), and 0.19 eV too low on average. The difference between two contacts on one crystal was 0.22 eV off, which is worse than the 0.17 eV of predicting none, though the difference between two semiconductors under one metal did beat that. These compounds, the ordered alloys and interface energies are unchecked. So these values are this method's, and aren't known to be a real contact's.", "properties": {}}, "notes": ["arsenic's chemical potential is against its layers as r²SCAN relaxed them, which lie much further apart than in grey arsenic", "every interface is clean and at 0 K; the search lets the outer 3 to 4 Å of each crystal mix, which for a reactive metal can take up most or all of the contact, as that may be only 11 Å thick", "the search is short and can miss the lowest arrangement, and the barriers have no image lowering or band bending", "the k-mesh is shifted to leave out the zone's centre, so states at a band's very edge aren't sampled; a negative barrier means that the Fermi level lies in the band, and its size is rough", "VASP supplied the band edges' small steps from the k-mesh to the true extrema, and the spin–orbit shift", "the two mixed elements' chemical potentials differ as the energies of formation of InAs and GaAs do, or as nearly as the contact allows", "InGaAs₂ is an ordered crystal, which stands for the alloy with equal parts"], "caution": "Some of these results are doubtful; see the notes after them.", "electron_barrier_eV": -0.03, "hole_barrier_eV": 0.55, "hse06_band_gap_eV": 0.52, "interface_energy_J_per_m2": 0.79, "interface_energy_with_no_reservoir_J_per_m2": 0.81, "values_are": "means over the cells", "cells_without_a_result": 0, "barrier_standard_error_eV": 0.09, "barrier_standard_error_is": "from the difference between a cell's two interfaces", "chemical_potentials_against_the_elements_eV": {"In": -0.26, "Ga": -0.39, "As": -0.47, "Ru": -0.26}, "cells": [{"contact_face": "(100)", "contact_strains_percent": [3.9, -1.3], "area_angstrom2": 73.8, "formula": "As37Ga59In18Ru40", "electron_barrier_eV": 0.05, "hole_barrier_eV": 0.47, "interface_energy_J_per_m2": 0.76, "rough_electron_barriers_at_the_semiconductors_upper_and_lower_faces_from_the_field_in_its_middle_eV": [0.24, -0.14], "k_mesh": [4, 2, 1], "largest_force_eV_per_angstrom": 0.167, "relaxation_settled": false, "thickest_mixed_layer_angstrom": 0.0, "contact_atoms": 80, "contact_atoms_over_3.6_angstrom_from_the_semiconductors": 55, "structure_from_the_learned_potential": {"lattice_angstrom": [[0.0, 5.92, 0.0], [-12.462, 0.0, 0.0], [4.51, -0.044, 40.342]], "species": ["Ru", "Ru", "Ru", "Ru", "Ru", "Ru", "Ru", "Ru", "Ga", "Ga", "Ga", "Ga", "Ga", "Ga", "Ga", "Ga", "Ru", "Ru", "Ru", "Ru", "Ru", "Ru", "Ru", "Ru", "Ga", "Ga", "As", "As", "As", "As", "Ga", "Ga", "As", "As", "As", "In", "In", "In", "Ga", "Ga", "Ga", "As", "As", "As", "As", "In", "As", "In", "As", "In", "Ga", "As", "Ga", "As", "Ga", "As", "As", "In", "As", "In", "As", "In", "Ga", "As", "Ga", "As", "Ga", "As", "As", "In", "As", "In", "As", "In", "Ga", "As", "Ga", "As", "Ga", "As", "As", "As", "As", "In", "In", "In", "Ga", "Ga", "Ga", "As", "As", "As", "As", "As", "As", "In", "In", "In", "Ga", "Ga", "Ga", "Ga", "Ga", "Ga", "Ga", "Ga", "Ru", "Ru", "Ru", "Ru", "Ru", "Ru", "Ru", "Ru", "Ga", "Ga", "Ga", "Ga", "Ga", "Ga", "Ga", "Ga", "Ru", "Ru", "Ru", "Ru", "Ru", "Ru", "Ru", "Ru", "Ga", "Ga", "Ga", "Ga", "Ga", "Ga", "Ga", "Ga", "Ru", "Ru", "Ru", "Ru", "Ru", "Ru", "Ru", "Ru", "Ga", "Ga", "Ga", "Ga", "Ga", "Ga", "Ga", "Ga"], "cartesian_positions_angstrom": [[-12.226, 3.592, -16.184], [-5.984, 3.582, -16.17], [-12.226, 0.62, -16.176], [-2.886, 3.585, -16.172], [-9.098, 3.589, -16.174], [-5.985, 0.623, -16.159], [-9.098, 0.621, -16.164], [-2.887, 0.622, -16.16], [-10.655, 2.11, -14.783], [-1.335, 2.108, -14.772], [-7.537, 2.103, -14.746], [-10.659, 5.065, -14.75], [-1.328, 5.063, -14.739], [-4.43, 5.056, -14.728], [-7.545, 5.058, -14.734], [-4.435, 2.101, -14.721], [-12.23, 3.535, -13.164], [-12.225, 0.686, -13.161], [-5.992, 3.546, -13.12], [-9.096, 3.538, -13.125], [-2.874, 3.543, -13.106], [-5.997, 0.609, -13.104], [-9.109, 0.661, -13.118], [-2.865, 0.631, -13.095], [-10.701, 5.067, -11.906], [-1.253, 5.072, -11.81], [-10.664, 2.099, -11.822], [-1.341, 2.09, -11.809], [-7.504, 2.077, -11.792], [-4.468, 2.066, -11.773], [-7.593, 5.07, -11.734], [-4.419, 5.064, -11.711], [-12.454, 4.802, -9.456], [-8.267, 4.605, -9.329], [-4.158, 4.491, -9.286], [-6.263, 2.875, -9.331], [-10.423, 3.048, -9.289], [-1.959, 2.999, -9.28], [-4.158, 5.887, -7.27], [-8.291, 5.914, -7.256], [-0.008, 5.923, -7.252], [-10.386, 1.361, -7.282], [-2.078, 1.339, -7.272], [-6.221, 1.315, -7.265], [-8.308, 4.557, -5.193], [-10.385, 2.96, -5.193], [-4.154, 4.557, -5.193], [-6.231, 2.96, -5.193], [-12.462, 4.557, -5.193], [-2.077, 2.96, -5.193], [-8.308, 0.0, -3.116], [-10.385, 1.363, -3.116], [-4.154, 0.0, -3.116], [-6.231, 1.363, -3.116], [-12.462, 0.0, -3.116], [-2.077, 1.363, -3.116], [-8.308, 4.557, -1.038], [-10.385, 2.96, -1.038], [-4.154, 4.557, -1.038], [-6.231, 2.96, -1.038], [-12.462, 4.557, -1.038], [-2.077, 2.96, -1.038], [-8.308, 0.0, 1.038], [-10.385, 1.363, 1.038], [-4.154, 0.0, 1.038], [-6.231, 1.363, 1.038], [-12.462, 0.0, 1.038], [-2.077, 1.363, 1.038], [-8.308, 4.557, 3.116], [-10.385, 2.96, 3.116], [-4.154, 4.557, 3.116], [-6.231, 2.96, 3.116], [-12.462, 4.557, 3.116], [-2.077, 2.96, 3.116], [-8.308, 0.0, 5.193], [-10.385, 1.363, 5.193], [-4.154, 0.0, 5.193], [-6.231, 1.363, 5.193], [-12.462, 0.0, 5.193], [-2.077, 1.363, 5.193], [-12.466, 4.544, 7.249], [-8.311, 4.562, 7.268], [-4.161, 4.562, 7.271], [-6.237, 2.971, 7.266], [-2.084, 2.961, 7.276], [-10.388, 2.957, 7.285], [-8.324, 5.938, 9.34], [-12.466, 5.849, 9.351], [-4.15, 5.946, 9.341], [-2.058, 1.323, 9.333], [-10.414, 1.316, 9.347], [-6.237, 1.386, 9.35], [-0.013, 4.386, 11.351], [-8.343, 4.615, 11.403], [-4.149, 4.691, 11.448], [-6.225, 2.982, 11.438], [-2.198, 2.874, 11.429], [-10.322, 2.85, 11.458], [-12.396, 5.061, 13.752], [-9.149, 5.069, 13.797], [-3.157, 5.067, 13.827], [-3.064, 2.034, 13.853], [-6.138, 2.03, 13.874], [-9.238, 2.036, 13.868], [-12.387, 2.05, 14.001], [-6.127, 5.039, 14.027], [-10.801, 3.568, 15.178], [-1.502, 3.567, 15.201], [-10.805, 0.536, 15.212], [-1.5, 0.542, 15.221], [-7.709, 3.546, 15.294], [-7.701, 0.603, 15.303], [-4.582, 3.544, 15.317], [-4.592, 0.615, 15.327], [-12.381, 5.011, 16.734], [-12.38, 2.06, 16.742], [-9.289, 2.063, 16.761], [-3.005, 2.065, 16.776], [-9.266, 5.019, 16.774], [-3.032, 5.021, 16.789], [-6.155, 2.073, 16.811], [-6.15, 5.022, 16.826], [-1.467, 0.58, 18.22], [-10.833, 0.58, 18.212], [-7.718, 0.583, 18.255], [-4.587, 0.584, 18.265], [-1.466, 3.54, 18.214], [-10.833, 3.539, 18.204], [-7.721, 3.54, 18.255], [-4.585, 3.539, 18.264], [-3.019, 2.059, 19.724], [-12.38, 2.059, 19.711], [-9.285, 2.059, 19.718], [-6.153, 2.06, 19.738], [-3.02, 5.021, 19.723], [-12.38, 5.02, 19.709], [-9.285, 5.021, 19.718], [-6.153, 5.021, 19.735], [-1.473, 0.579, 21.198], [-10.832, 0.579, 21.196], [-7.718, 0.579, 21.204], [-4.588, 0.579, 21.211], [-1.473, 3.54, 21.193], [-10.832, 3.54, 21.191], [-7.718, 3.542, 21.2], [-4.588, 3.541, 21.208], [-3.028, 2.058, 22.674], [-12.385, 2.058, 22.672], [-9.278, 2.059, 22.669], [-6.153, 2.059, 22.67], [-3.024, 5.02, 22.68], [-12.387, 5.02, 22.676], [-9.283, 5.021, 22.675], [-6.151, 5.021, 22.673]]}, "structure_relaxed_in_r2scan": {"lattice_angstrom": [[0.0, 5.92, 0.0], [-12.462, 0.0, 0.0], [4.77, -0.131, 40.364]], "species": ["Ru", "Ru", "Ru", "Ru", "Ru", "Ru", "Ru", "Ru", "Ga", "Ga", "Ga", "Ga", "Ga", "Ga", "Ga", "Ga", "Ru", "Ru", "Ru", "Ru", "Ru", "Ru", "Ru", "Ru", "Ga", "Ga", "As", "As", "As", "As", "Ga", "Ga", "As", "As", "As", "In", "In", "In", "Ga", "Ga", "Ga", "As", "As", "As", "As", "In", "As", "In", "As", "In", "Ga", "As", "Ga", "As", "Ga", "As", "As", "In", "As", "In", "As", "In", "Ga", "As", "Ga", "As", "Ga", "As", "As", "In", "As", "In", "As", "In", "Ga", "As", "Ga", "As", "Ga", "As", "As", "As", "As", "In", "In", "In", "Ga", "Ga", "Ga", "As", "As", "As", "As", "As", "As", "In", "In", "In", "Ga", "Ga", "Ga", "Ga", "Ga", "Ga", "Ga", "Ga", "Ru", "Ru", "Ru", "Ru", "Ru", "Ru", "Ru", "Ru", "Ga", "Ga", "Ga", "Ga", "Ga", "Ga", "Ga", "Ga", "Ru", "Ru", "Ru", "Ru", "Ru", "Ru", "Ru", "Ru", "Ga", "Ga", "Ga", "Ga", "Ga", "Ga", "Ga", "Ga", "Ru", "Ru", "Ru", "Ru", "Ru", "Ru", "Ru", "Ru", "Ga", "Ga", "Ga", "Ga", "Ga", "Ga", "Ga", "Ga"], "cartesian_positions_angstrom": [[-12.34, 3.602, -16.338], [-6.096, 3.609, -16.309], [-12.338, 0.626, -16.061], [-3.003, 3.607, -16.328], [-9.23, 3.605, -16.311], [-6.116, 0.644, -16.034], [-9.206, 0.638, -16.054], [-3.025, 0.642, -16.052], [-10.765, 2.178, -14.773], [-1.465, 2.179, -14.775], [-7.668, 2.167, -14.7], [-10.768, 5.037, -14.717], [-1.456, 5.035, -14.723], [-4.553, 5.02, -14.701], [-7.678, 5.022, -14.698], [-4.559, 2.168, -14.695], [-12.354, 3.566, -13.235], [-12.351, 0.758, -13.156], [-6.118, 3.567, -13.147], [-9.234, 3.569, -13.14], [-2.988, 3.572, -13.152], [-6.123, 0.573, -13.067], [-9.238, 0.669, -13.049], [-2.995, 0.643, -13.062], [-10.88, 5.1, -11.876], [-1.347, 5.099, -11.84], [-10.779, 2.126, -11.811], [-1.475, 2.121, -11.812], [-7.608, 2.064, -11.765], [-4.608, 2.056, -11.776], [-7.732, 5.071, -11.679], [-4.518, 5.062, -11.681], [-12.426, 4.827, -9.507], [-8.229, 4.532, -9.272], [-4.151, 4.5, -9.268], [-6.206, 2.819, -9.341], [-10.413, 3.009, -9.29], [-1.957, 2.993, -9.288], [-4.146, 5.898, -7.265], [-8.275, 5.909, -7.258], [0.011, 5.914, -7.271], [-10.37, 1.349, -7.277], [-2.06, 1.343, -7.273], [-6.208, 1.308, -7.242], [-8.308, 4.557, -5.193], [-10.385, 2.96, -5.193], [-4.154, 4.557, -5.193], [-6.231, 2.96, -5.193], [-12.462, 4.557, -5.193], [-2.077, 2.96, -5.193], [-8.308, 0.0, -3.116], [-10.385, 1.363, -3.116], [-4.154, 0.0, -3.116], [-6.231, 1.363, -3.116], [-12.462, 0.0, -3.116], [-2.077, 1.363, -3.116], [-8.308, 4.557, -1.038], [-10.385, 2.96, -1.038], [-4.154, 4.557, -1.038], [-6.231, 2.96, -1.038], [-12.462, 4.557, -1.038], [-2.077, 2.96, -1.038], [-8.308, 0.0, 1.038], [-10.385, 1.363, 1.038], [-4.154, 0.0, 1.038], [-6.231, 1.363, 1.038], [-12.462, 0.0, 1.038], [-2.077, 1.363, 1.038], [-8.308, 4.557, 3.116], [-10.385, 2.96, 3.116], [-4.154, 4.557, 3.116], [-6.231, 2.96, 3.116], [-12.462, 4.557, 3.116], [-2.077, 2.96, 3.116], [-8.308, 0.0, 5.193], [-10.385, 1.363, 5.193], [-4.154, 0.0, 5.193], [-6.231, 1.363, 5.193], [-12.462, 0.0, 5.193], [-2.077, 1.363, 5.193], [-12.499, 4.558, 7.249], [-8.39, 4.562, 7.255], [-4.213, 4.559, 7.256], [-6.299, 2.99, 7.246], [-2.13, 2.989, 7.25], [-10.444, 2.921, 7.345], [-8.428, 5.928, 9.321], [-12.56, 5.921, 9.312], [-4.252, 5.934, 9.324], [-2.183, 1.357, 9.288], [-10.499, 1.364, 9.503], [-6.333, 1.357, 9.278], [-0.258, 4.479, 11.287], [-8.396, 4.493, 11.302], [-4.321, 4.819, 11.544], [-6.248, 2.854, 11.415], [-2.41, 2.855, 11.418], [-10.561, 3.021, 11.626], [-12.338, 5.047, 13.669], [-8.948, 5.056, 13.667], [-3.034, 5.021, 13.882], [-2.87, 1.943, 13.845], [-5.97, 1.947, 13.836], [-8.949, 1.903, 13.936], [-12.365, 1.918, 13.957], [-5.835, 4.999, 13.931], [-10.641, 3.481, 14.704], [-1.341, 3.518, 15.234], [-10.667, 0.457, 15.215], [-1.362, 0.452, 15.263], [-7.53, 3.513, 15.235], [-7.486, 0.47, 15.262], [-4.412, 3.45, 15.282], [-4.438, 0.59, 15.437], [-12.195, 4.925, 16.689], [-12.23, 1.97, 16.693], [-9.106, 1.944, 16.694], [-2.822, 1.984, 16.805], [-9.132, 4.956, 16.688], [-2.874, 4.958, 16.816], [-6.053, 2.025, 16.794], [-6.003, 4.924, 16.808], [-1.308, 0.494, 18.39], [-10.723, 0.504, 18.208], [-7.517, 0.493, 18.307], [-4.466, 0.515, 18.25], [-1.273, 3.463, 18.153], [-10.634, 3.446, 18.088], [-7.652, 3.468, 18.187], [-4.432, 3.456, 18.276], [-2.906, 2.029, 19.728], [-12.188, 2.078, 19.702], [-9.145, 1.974, 19.683], [-6.018, 2.067, 19.726], [-2.912, 4.903, 19.726], [-12.18, 4.849, 19.701], [-9.162, 4.954, 19.679], [-6.008, 4.864, 19.726], [-1.314, 0.509, 21.071], [-10.742, 0.505, 21.16], [-7.505, 0.507, 21.134], [-4.515, 0.511, 21.174], [-1.358, 3.464, 21.298], [-10.593, 3.461, 21.239], [-7.691, 3.477, 21.247], [-4.382, 3.475, 21.279], [-2.885, 1.891, 22.705], [-12.247, 1.922, 22.686], [-9.132, 1.878, 22.698], [-6.026, 1.942, 22.678], [-2.881, 5.051, 22.701], [-12.249, 5.018, 22.679], [-9.139, 5.057, 22.704], [-6.022, 5.0, 22.688]]}}, {"contact_face": "(110)", "contact_strains_percent": [-1.3, -2.0], "area_angstrom2": 49.2, "formula": "As26Ga42In12Ru29", "electron_barrier_eV": -0.09, "hole_barrier_eV": 0.61, "interface_energy_J_per_m2": 0.7, "rough_electron_barriers_at_the_semiconductors_upper_and_lower_faces_from_the_field_in_its_middle_eV": [0.03, -0.21], "k_mesh": [4, 4, 1], "largest_force_eV_per_angstrom": 0.085, "relaxation_settled": true, "thickest_mixed_layer_angstrom": 0.0, "contact_atoms": 57, "contact_atoms_over_3.6_angstrom_from_the_semiconductors": 40, "structure_from_the_learned_potential": {"lattice_angstrom": [[4.154, 5.92, 0.0], [-4.154, 5.92, 0.0], [-0.01, -2.894, 41.651]], "species": ["Ga", "Ga", "Ga", "Ga", "Ru", "Ru", "Ru", "Ru", "Ga", "Ga", "Ga", "Ru", "Ga", "Ru", "Ru", "Ru", "As", "As", "Ga", "Ru", "Ga", "As", "As", "In", "In", "Ga", "Ga", "As", "As", "As", "In", "As", "In", "Ga", "As", "Ga", "As", "As", "In", "As", "In", "Ga", "As", "Ga", "As", "As", "In", "As", "In", "Ga", "As", "Ga", "As", "As", "As", "In", "In", "Ga", "Ga", "As", "As", "As", "As", "In", "Ga", "In", "Ga", "As", "As", "Ru", "Ru", "Ru", "Ru", "Ga", "Ga", "Ga", "Ga", "Ru", "Ru", "Ru", "Ga", "Ru", "Ga", "Ga", "Ga", "Ru", "Ga", "Ru", "Ga", "Ru", "Ga", "Ru", "Ga", "Ru", "Ga", "Ru", "Ga", "Ru", "Ga", "Ru", "Ga", "Ru", "Ga", "Ru", "Ga", "Ru", "Ga", "Ru", "Ga"], "cartesian_positions_angstrom": [[1.262, 4.844, -15.609], [1.259, 7.801, -15.588], [1.264, 1.873, -15.59], [-2.891, 4.838, -15.595], [-0.825, 6.312, -15.616], [-0.815, 3.368, -15.6], [3.348, 6.301, -15.594], [-0.811, 9.299, -15.578], [-0.815, 1.898, -13.578], [-0.835, 7.806, -13.547], [-0.807, 4.836, -13.477], [1.204, 6.334, -13.379], [3.357, 4.839, -13.398], [1.272, 3.355, -13.297], [-2.866, 6.306, -13.273], [1.285, 9.266, -13.238], [1.157, 1.866, -11.39], [1.0, 7.736, -11.378], [1.27, 4.853, -11.303], [3.171, 6.605, -11.309], [-2.592, 4.846, -11.209], [-0.467, 4.864, -9.559], [-0.286, 10.89, -9.553], [-1.116, 8.346, -9.588], [-1.16, 2.392, -9.326], [-0.112, 5.877, -7.278], [-0.044, 11.809, -7.255], [-2.1, 7.34, -7.323], [2.008, 7.238, -7.199], [0.0, 10.478, -5.193], [-2.077, 8.88, -5.193], [0.0, 4.557, -5.193], [-2.077, 2.96, -5.193], [-4.154, 5.92, -3.116], [-2.077, 7.283, -3.116], [0.0, 5.92, -3.116], [2.077, 7.283, -3.116], [0.0, 10.478, -1.038], [-2.077, 8.88, -1.038], [0.0, 4.557, -1.038], [-2.077, 2.96, -1.038], [-4.154, 5.92, 1.038], [-2.077, 7.283, 1.038], [0.0, 5.92, 1.038], [2.077, 7.283, 1.038], [0.0, 10.478, 3.116], [-2.077, 8.88, 3.116], [0.0, 4.557, 3.116], [-2.077, 2.96, 3.116], [-4.154, 5.92, 5.193], [-2.077, 7.283, 5.193], [0.0, 5.92, 5.193], [2.077, 7.283, 5.193], [0.005, 10.433, 7.228], [0.022, 4.535, 7.237], [2.098, 8.886, 7.266], [-2.076, 8.833, 7.34], [-0.107, 11.755, 9.28], [-0.068, 5.896, 9.275], [2.047, 7.266, 9.307], [-2.101, 7.267, 9.468], [-0.674, 10.612, 11.421], [-0.405, 4.776, 11.428], [-1.121, 2.228, 11.593], [-1.19, 8.219, 11.628], [-2.684, 4.964, 12.921], [1.42, 4.947, 13.074], [0.903, 7.828, 13.213], [1.074, 1.941, 13.228], [1.245, 3.432, 15.133], [1.248, 6.388, 15.147], [1.234, 9.311, 15.172], [-2.906, 6.417, 15.207], [-0.811, 10.83, 15.287], [-0.83, 4.904, 15.302], [-0.85, 1.95, 15.37], [-0.853, 7.869, 15.391], [-0.828, 3.438, 17.449], [3.321, 6.378, 17.45], [-0.835, 9.362, 17.452], [1.247, 7.869, 17.422], [-0.825, 6.378, 17.457], [-2.909, 7.872, 17.426], [1.248, 4.909, 17.439], [-2.906, 4.904, 17.442], [1.25, 9.346, 19.589], [-0.826, 1.946, 19.596], [-2.903, 6.389, 19.591], [-0.825, 4.906, 19.604], [1.251, 3.425, 19.59], [-0.826, 7.867, 19.596], [1.25, 6.39, 19.592], [-0.826, 10.829, 19.604], [-0.826, 9.347, 21.744], [1.252, 7.865, 21.749], [3.33, 6.386, 21.749], [-2.902, 4.907, 21.745], [-0.826, 3.428, 21.748], [-2.903, 7.866, 21.75], [-0.826, 6.386, 21.75], [1.252, 4.908, 21.745], [1.254, 3.429, 23.9], [-0.824, 7.863, 23.893], [1.252, 6.384, 23.909], [-0.825, 10.824, 23.902], [1.247, 9.348, 23.895], [-0.825, 1.948, 23.888], [-2.901, 6.385, 23.91], [-0.825, 4.91, 23.904]]}, "structure_relaxed_in_r2scan": {"lattice_angstrom": [[4.154, 5.92, 0.0], [-4.154, 5.92, 0.0], [-0.01, -2.893, 41.672]], "species": ["Ga", "Ga", "Ga", "Ga", "Ru", "Ru", "Ru", "Ru", "Ga", "Ga", "Ga", "Ru", "Ga", "Ru", "Ru", "Ru", "As", "As", "Ga", "Ru", "Ga", "As", "As", "In", "In", "Ga", "Ga", "As", "As", "As", "In", "As", "In", "Ga", "As", "Ga", "As", "As", "In", "As", "In", "Ga", "As", "Ga", "As", "As", "In", "As", "In", "Ga", "As", "Ga", "As", "As", "As", "In", "In", "Ga", "Ga", "As", "As", "As", "As", "In", "Ga", "In", "Ga", "As", "As", "Ru", "Ru", "Ru", "Ru", "Ga", "Ga", "Ga", "Ga", "Ru", "Ru", "Ru", "Ga", "Ru", "Ga", "Ga", "Ga", "Ru", "Ga", "Ru", "Ga", "Ru", "Ga", "Ru", "Ga", "Ru", "Ga", "Ru", "Ga", "Ru", "Ga", "Ru", "Ga", "Ru", "Ga", "Ru", "Ga", "Ru", "Ga", "Ru", "Ga"], "cartesian_positions_angstrom": [[1.25, 4.84, -15.589], [1.248, 7.788, -15.586], [1.259, 1.869, -15.595], [-2.897, 4.826, -15.564], [-0.848, 6.306, -15.634], [-0.827, 3.359, -15.607], [3.347, 6.279, -15.619], [-0.818, 9.296, -15.575], [-0.803, 1.866, -13.624], [-0.84, 7.784, -13.546], [-0.817, 4.828, -13.488], [1.204, 6.305, -13.384], [3.357, 4.831, -13.377], [1.262, 3.326, -13.29], [-2.881, 6.283, -13.243], [1.309, 9.207, -13.194], [1.179, 1.87, -11.349], [0.902, 7.729, -11.328], [1.322, 4.855, -11.301], [3.092, 6.716, -11.342], [-2.548, 4.837, -11.19], [-0.402, 4.862, -9.546], [-0.275, 10.922, -9.611], [-1.128, 8.361, -9.559], [-1.156, 2.409, -9.306], [-0.113, 5.884, -7.276], [-0.041, 11.802, -7.281], [-2.111, 7.337, -7.305], [2.009, 7.224, -7.186], [0.0, 10.478, -5.193], [-2.077, 8.88, -5.193], [0.0, 4.557, -5.193], [-2.077, 2.96, -5.193], [-4.154, 5.92, -3.116], [-2.077, 7.283, -3.116], [0.0, 5.92, -3.116], [2.077, 7.283, -3.116], [0.0, 10.478, -1.038], [-2.077, 8.88, -1.038], [0.0, 4.557, -1.038], [-2.077, 2.96, -1.038], [-4.154, 5.92, 1.038], [-2.077, 7.283, 1.038], [0.0, 5.92, 1.038], [2.077, 7.283, 1.038], [0.0, 10.478, 3.116], [-2.077, 8.88, 3.116], [0.0, 4.557, 3.116], [-2.077, 2.96, 3.116], [-4.154, 5.92, 5.193], [-2.077, 7.283, 5.193], [0.0, 5.92, 5.193], [2.077, 7.283, 5.193], [0.008, 10.436, 7.218], [0.028, 4.54, 7.232], [2.103, 8.888, 7.262], [-2.071, 8.832, 7.339], [-0.115, 11.759, 9.274], [-0.081, 5.899, 9.274], [2.038, 7.267, 9.293], [-2.108, 7.281, 9.469], [-0.655, 10.623, 11.426], [-0.39, 4.77, 11.435], [-1.082, 2.207, 11.567], [-1.148, 8.207, 11.631], [-2.67, 4.942, 12.926], [1.429, 4.944, 13.078], [0.94, 7.835, 13.174], [1.096, 1.937, 13.195], [1.232, 3.415, 15.131], [1.241, 6.396, 15.134], [1.223, 9.302, 15.176], [-2.917, 6.421, 15.203], [-0.829, 10.826, 15.28], [-0.841, 4.901, 15.301], [-0.858, 1.949, 15.354], [-0.857, 7.868, 15.362], [-0.832, 3.436, 17.463], [3.314, 6.372, 17.453], [-0.84, 9.358, 17.463], [1.244, 7.867, 17.405], [-0.831, 6.375, 17.455], [-2.912, 7.869, 17.411], [1.242, 4.904, 17.41], [-2.913, 4.898, 17.414], [1.245, 9.34, 19.578], [-0.831, 1.943, 19.602], [-2.908, 6.382, 19.576], [-0.831, 4.906, 19.606], [1.244, 3.422, 19.58], [-0.832, 7.865, 19.598], [1.246, 6.385, 19.58], [-0.833, 10.826, 19.607], [-0.835, 9.348, 21.744], [1.242, 7.863, 21.745], [3.319, 6.385, 21.758], [-2.912, 4.909, 21.746], [-0.833, 3.43, 21.749], [-2.913, 7.865, 21.748], [-0.836, 6.386, 21.758], [1.242, 4.908, 21.749], [1.252, 3.432, 23.911], [-0.829, 7.857, 23.894], [1.249, 6.39, 23.93], [-0.829, 10.824, 23.91], [1.241, 9.348, 23.894], [-0.831, 1.949, 23.891], [-2.905, 6.39, 23.932], [-0.83, 4.915, 23.915]]}}, {"contact_face": "(110)", "contact_strains_percent": [-1.3, -2.0], "area_angstrom2": 73.8, "formula": "As39Ga63In18Ru43", "electron_barrier_eV": -0.05, "hole_barrier_eV": 0.57, "interface_energy_J_per_m2": 0.9, "rough_electron_barriers_at_the_semiconductors_upper_and_lower_faces_from_the_field_in_its_middle_eV": [0.08, -0.19], "k_mesh": [4, 4, 1], "largest_force_eV_per_angstrom": 0.083, "relaxation_settled": true, "thickest_mixed_layer_angstrom": 0.0, "contact_atoms": 85, "contact_atoms_over_3.6_angstrom_from_the_semiconductors": 60, "structure_from_the_learned_potential": {"lattice_angstrom": [[4.154, 5.92, 0.0], [-8.308, 5.92, 0.0], [3.391, -3.405, 42.179]], "species": ["Ga", "Ga", "Ru", "Ru", "Ru", "Ga", "Ga", "Ga", "Ru", "Ga", "Ru", "Ru", "Ga", "Ru", "Ga", "Ga", "Ga", "Ga", "Ru", "Ru", "Ga", "Ru", "Ru", "Ru", "Ga", "Ga", "As", "Ga", "As", "As", "As", "In", "As", "As", "In", "In", "Ga", "Ga", "Ga", "As", "As", "As", "As", "In", "As", "In", "As", "In", "Ga", "As", "Ga", "As", "Ga", "As", "As", "In", "As", "In", "As", "In", "Ga", "As", "Ga", "As", "Ga", "As", "As", "In", "As", "In", "As", "In", "Ga", "As", "Ga", "As", "Ga", "As", "As", "As", "As", "In", "In", "In", "Ga", "Ga", "Ga", "As", "As", "As", "In", "As", "As", "As", "In", "In", "Ga", "Ga", "Ga", "As", "Ru", "As", "As", "Ru", "Ru", "Ru", "Ru", "Ga", "Ru", "Ru", "Ga", "Ga", "Ga", "Ga", "Ga", "Ru", "Ru", "Ru", "Ga", "Ru", "Ru", "Ru", "Ga", "Ga", "Ga", "Ga", "Ga", "Ru", "Ga", "Ru", "Ga", "Ru", "Ga", "Ru", "Ga", "Ru", "Ga", "Ru", "Ga", "Ru", "Ga", "Ru", "Ga", "Ru", "Ga", "Ru", "Ga", "Ru", "Ga", "Ru", "Ga", "Ru", "Ga", "Ru", "Ga", "Ru", "Ga", "Ru", "Ga", "Ru", "Ga", "Ru", "Ga"], "cartesian_positions_angstrom": [[-5.356, 10.001, -15.665], [-6.728, 5.052, -15.627], [-0.486, 0.671, -15.677], [0.849, 5.584, -15.656], [-6.031, 7.543, -15.616], [-3.974, 6.027, -15.568], [0.2, 3.113, -15.588], [-2.584, 2.12, -15.591], [-3.276, 8.48, -15.596], [-1.22, 7.026, -15.553], [-4.654, 3.546, -15.552], [-1.904, 4.551, -15.549], [2.262, 6.11, -13.703], [-4.002, 10.494, -13.507], [-7.415, 7.055, -13.554], [-0.5, 5.074, -13.513], [-1.918, 8.985, -13.456], [-4.672, 8.036, -13.44], [-5.387, 5.537, -13.37], [1.583, 3.646, -13.335], [-3.284, 4.05, -13.366], [-2.591, 6.504, -13.187], [-1.131, 2.619, -13.147], [0.185, 7.517, -13.125], [-2.738, 11.016, -11.48], [2.788, 4.938, -11.477], [1.853, 7.379, -11.343], [-4.205, 6.121, -11.262], [0.476, 3.072, -11.298], [-1.256, 6.938, -11.239], [-0.306, 4.999, -9.72], [-5.616, 8.012, -9.849], [-4.113, 10.468, -9.399], [-4.24, 4.633, -9.245], [-1.989, 8.738, -9.331], [-2.145, 3.123, -9.245], [0.025, 5.907, -7.313], [-4.13, 11.848, -7.264], [-4.237, 5.932, -7.183], [-6.255, 7.352, -7.335], [2.103, 7.289, -7.292], [-2.107, 7.228, -7.225], [-4.154, 4.557, -5.193], [-2.077, 8.88, -5.193], [-4.154, 10.478, -5.193], [-6.231, 8.88, -5.193], [0.0, 4.557, -5.193], [-2.077, 2.96, -5.193], [-4.154, 5.92, -3.116], [-2.077, 7.283, -3.116], [-8.308, 5.92, -3.116], [-6.231, 7.283, -3.116], [0.0, 5.92, -3.116], [2.077, 7.283, -3.116], [-4.154, 4.557, -1.038], [-2.077, 8.88, -1.038], [-4.154, 10.478, -1.038], [-6.231, 8.88, -1.038], [0.0, 4.557, -1.038], [-2.077, 2.96, -1.038], [-4.154, 5.92, 1.038], [-2.077, 7.283, 1.038], [-8.308, 5.92, 1.038], [-6.231, 7.283, 1.038], [0.0, 5.92, 1.038], [2.077, 7.283, 1.038], [-4.154, 4.557, 3.116], [-2.077, 8.88, 3.116], [-4.154, 10.478, 3.116], [-6.231, 8.88, 3.116], [0.0, 4.557, 3.116], [-2.077, 2.96, 3.116], [-4.154, 5.92, 5.193], [-2.077, 7.283, 5.193], [-8.308, 5.92, 5.193], [-6.231, 7.283, 5.193], [0.0, 5.92, 5.193], [2.077, 7.283, 5.193], [-0.003, 4.536, 7.257], [-4.163, 4.519, 7.256], [-4.159, 10.507, 7.283], [-6.222, 8.892, 7.256], [-2.109, 8.888, 7.26], [-2.075, 2.929, 7.304], [-0.029, 5.933, 9.29], [-4.168, 5.867, 9.322], [-4.105, 11.89, 9.341], [-2.112, 7.234, 9.282], [-6.185, 7.291, 9.351], [2.067, 7.255, 9.425], [-6.254, 9.106, 11.196], [-3.968, 10.406, 11.315], [-0.119, 4.634, 11.371], [-4.353, 4.506, 11.388], [-2.213, 2.991, 11.463], [-2.088, 8.516, 11.54], [-2.001, 6.801, 13.621], [-4.617, 5.408, 13.658], [-3.44, 10.81, 13.682], [0.844, 7.398, 13.716], [0.092, 5.064, 13.813], [-0.475, 2.5, 13.782], [2.148, 3.683, 13.841], [-6.11, 5.13, 15.6], [-3.317, 6.132, 15.639], [-1.958, 2.14, 15.673], [-4.737, 10.054, 15.695], [-2.65, 8.6, 15.77], [-0.549, 7.173, 15.726], [0.82, 3.079, 15.768], [-5.396, 7.555, 15.838], [-4.032, 3.668, 15.837], [-1.296, 4.633, 15.852], [0.123, 0.655, 15.886], [1.496, 5.613, 15.906], [-1.273, 9.078, 17.942], [-2.651, 4.13, 17.943], [-4.022, 8.085, 17.945], [-4.728, 5.616, 17.923], [-6.796, 7.092, 17.973], [2.883, 6.1, 17.975], [0.111, 5.102, 17.982], [-1.963, 6.6, 17.941], [-3.326, 10.55, 17.957], [2.211, 3.633, 17.983], [0.795, 7.584, 17.976], [-0.583, 2.642, 17.997], [-0.585, 7.092, 20.108], [-4.04, 3.638, 20.103], [-4.726, 10.053, 20.116], [0.116, 0.676, 20.123], [-3.348, 6.103, 20.092], [-2.654, 8.572, 20.104], [-1.966, 2.157, 20.119], [-1.272, 4.622, 20.124], [0.812, 3.142, 20.128], [1.498, 5.61, 20.132], [-6.112, 5.119, 20.111], [-5.417, 7.584, 20.111], [0.117, 5.118, 22.277], [0.808, 7.583, 22.267], [-4.043, 8.078, 22.255], [-3.347, 10.544, 22.274], [-2.653, 4.13, 22.262], [-1.966, 6.596, 22.26], [2.886, 6.103, 22.279], [-0.578, 2.65, 22.278], [-6.813, 7.09, 22.27], [2.19, 3.636, 22.28], [-1.271, 9.062, 22.256], [-4.733, 5.61, 22.26], [0.801, 3.13, 24.445], [1.5, 5.602, 24.442], [-3.355, 6.112, 24.412], [-2.656, 8.574, 24.389], [-1.955, 2.144, 24.438], [-1.27, 4.622, 24.413], [-4.742, 10.05, 24.427], [0.111, 0.668, 24.444], [-6.12, 5.125, 24.422], [-5.447, 7.578, 24.411], [-0.57, 7.09, 24.417], [-4.022, 3.644, 24.387]]}, "structure_relaxed_in_r2scan": {"lattice_angstrom": [[4.154, 5.92, 0.0], [-8.308, 5.92, 0.0], [3.396, -3.395, 42.186]], "species": ["Ga", "Ga", "Ru", "Ru", "Ru", "Ga", "Ga", "Ga", "Ru", "Ga", "Ru", "Ru", "Ga", "Ru", "Ga", "Ga", "Ga", "Ga", "Ru", "Ru", "Ga", "Ru", "Ru", "Ru", "Ga", "Ga", "As", "Ga", "As", "As", "As", "In", "As", "As", "In", "In", "Ga", "Ga", "Ga", "As", "As", "As", "As", "In", "As", "In", "As", "In", "Ga", "As", "Ga", "As", "Ga", "As", "As", "In", "As", "In", "As", "In", "Ga", "As", "Ga", "As", "Ga", "As", "As", "In", "As", "In", "As", "In", "Ga", "As", "Ga", "As", "Ga", "As", "As", "As", "As", "In", "In", "In", "Ga", "Ga", "Ga", "As", "As", "As", "In", "As", "As", "As", "In", "In", "Ga", "Ga", "Ga", "As", "Ru", "As", "As", "Ru", "Ru", "Ru", "Ru", "Ga", "Ru", "Ru", "Ga", "Ga", "Ga", "Ga", "Ga", "Ru", "Ru", "Ru", "Ga", "Ru", "Ru", "Ru", "Ga", "Ga", "Ga", "Ga", "Ga", "Ru", "Ga", "Ru", "Ga", "Ru", "Ga", "Ru", "Ga", "Ru", "Ga", "Ru", "Ga", "Ru", "Ga", "Ru", "Ga", "Ru", "Ga", "Ru", "Ga", "Ru", "Ga", "Ru", "Ga", "Ru", "Ga", "Ru", "Ga", "Ru", "Ga", "Ru", "Ga", "Ru", "Ga", "Ru", "Ga"], "cartesian_positions_angstrom": [[-5.361, 9.99, -15.661], [-6.729, 5.038, -15.618], [-0.49, 0.67, -15.69], [0.847, 5.571, -15.676], [-6.038, 7.535, -15.636], [-3.973, 6.015, -15.546], [0.192, 3.108, -15.57], [-2.583, 2.115, -15.582], [-3.279, 8.46, -15.616], [-1.217, 7.018, -15.532], [-4.648, 3.53, -15.559], [-1.902, 4.55, -15.563], [2.249, 6.11, -13.719], [-4.014, 10.502, -13.528], [-7.416, 7.053, -13.555], [-0.502, 5.077, -13.51], [-1.932, 8.984, -13.466], [-4.668, 8.025, -13.458], [-5.38, 5.528, -13.404], [1.58, 3.635, -13.342], [-3.284, 4.048, -13.367], [-2.588, 6.509, -13.158], [-1.149, 2.613, -13.16], [0.17, 7.519, -13.104], [-2.737, 11.048, -11.517], [2.78, 4.937, -11.488], [1.862, 7.343, -11.332], [-4.229, 6.116, -11.264], [0.464, 3.061, -11.315], [-1.266, 6.942, -11.198], [-0.292, 5.004, -9.71], [-5.586, 8.031, -9.861], [-4.094, 10.476, -9.399], [-4.238, 4.624, -9.25], [-1.983, 8.731, -9.318], [-2.138, 3.117, -9.26], [0.018, 5.924, -7.305], [-4.117, 11.855, -7.264], [-4.246, 5.938, -7.191], [-6.257, 7.368, -7.334], [2.109, 7.291, -7.285], [-2.108, 7.224, -7.208], [-4.154, 4.557, -5.193], [-2.077, 8.88, -5.193], [-4.154, 10.478, -5.193], [-6.231, 8.88, -5.193], [0.0, 4.557, -5.193], [-2.077, 2.96, -5.193], [-4.154, 5.92, -3.116], [-2.077, 7.283, -3.116], [-8.308, 5.92, -3.116], [-6.231, 7.283, -3.116], [0.0, 5.92, -3.116], [2.077, 7.283, -3.116], [-4.154, 4.557, -1.038], [-2.077, 8.88, -1.038], [-4.154, 10.478, -1.038], [-6.231, 8.88, -1.038], [0.0, 4.557, -1.038], [-2.077, 2.96, -1.038], [-4.154, 5.92, 1.038], [-2.077, 7.283, 1.038], [-8.308, 5.92, 1.038], [-6.231, 7.283, 1.038], [0.0, 5.92, 1.038], [2.077, 7.283, 1.038], [-4.154, 4.557, 3.116], [-2.077, 8.88, 3.116], [-4.154, 10.478, 3.116], [-6.231, 8.88, 3.116], [0.0, 4.557, 3.116], [-2.077, 2.96, 3.116], [-4.154, 5.92, 5.193], [-2.077, 7.283, 5.193], [-8.308, 5.92, 5.193], [-6.231, 7.283, 5.193], [0.0, 5.92, 5.193], [2.077, 7.283, 5.193], [-0.002, 4.55, 7.254], [-4.153, 4.521, 7.247], [-4.155, 10.51, 7.269], [-6.222, 8.897, 7.26], [-2.104, 8.892, 7.259], [-2.064, 2.927, 7.307], [-0.036, 5.934, 9.306], [-4.146, 5.871, 9.313], [-4.092, 11.889, 9.334], [-2.103, 7.254, 9.276], [-6.174, 7.281, 9.327], [2.075, 7.245, 9.398], [-6.263, 9.069, 11.216], [-3.988, 10.414, 11.304], [-0.123, 4.631, 11.365], [-4.322, 4.504, 11.386], [-2.189, 2.965, 11.453], [-2.088, 8.536, 11.551], [-2.013, 6.854, 13.616], [-4.603, 5.42, 13.657], [-3.45, 10.796, 13.673], [0.856, 7.384, 13.725], [0.022, 5.069, 13.851], [-0.487, 2.495, 13.797], [2.108, 3.724, 13.83], [-6.118, 5.121, 15.589], [-3.316, 6.13, 15.623], [-1.952, 2.156, 15.693], [-4.742, 10.026, 15.69], [-2.647, 8.593, 15.792], [-0.539, 7.189, 15.74], [0.828, 3.06, 15.775], [-5.396, 7.54, 15.84], [-4.037, 3.677, 15.844], [-1.285, 4.641, 15.899], [0.118, 0.64, 15.895], [1.501, 5.61, 15.893], [-1.275, 9.081, 17.965], [-2.646, 4.132, 17.956], [-4.022, 8.077, 17.956], [-4.725, 5.612, 17.911], [-6.794, 7.076, 17.989], [2.87, 6.098, 17.972], [0.12, 5.099, 17.995], [-1.957, 6.604, 17.933], [-3.337, 10.543, 17.935], [2.209, 3.623, 17.969], [0.795, 7.59, 17.97], [-0.574, 2.639, 17.993], [-0.582, 7.087, 20.111], [-4.04, 3.634, 20.114], [-4.722, 10.056, 20.108], [0.116, 0.677, 20.124], [-3.348, 6.098, 20.094], [-2.653, 8.569, 20.116], [-1.961, 2.155, 20.119], [-1.267, 4.618, 20.128], [0.824, 3.142, 20.129], [1.503, 5.612, 20.136], [-6.114, 5.119, 20.115], [-5.412, 7.582, 20.12], [0.122, 5.123, 22.277], [0.815, 7.585, 22.275], [-4.044, 8.07, 22.26], [-3.346, 10.538, 22.275], [-2.651, 4.132, 22.264], [-1.964, 6.594, 22.267], [2.894, 6.108, 22.282], [-0.572, 2.656, 22.28], [-6.814, 7.09, 22.276], [2.195, 3.639, 22.283], [-1.268, 9.054, 22.266], [-4.735, 5.604, 22.258], [0.802, 3.132, 24.452], [1.509, 5.602, 24.442], [-3.358, 6.106, 24.419], [-2.652, 8.572, 24.391], [-1.948, 2.144, 24.449], [-1.268, 4.624, 24.406], [-4.739, 10.044, 24.433], [0.115, 0.665, 24.444], [-6.114, 5.122, 24.426], [-5.448, 7.579, 24.411], [-0.566, 7.086, 24.434], [-4.018, 3.64, 24.388]]}}], "notes_on_the_results": {"notes": ["the relaxation of cell 1 stopped before it had settled, so those values aren't a fully relaxed interface's", "at electron barriers under 0.17 eV the Fermi level is inside r²SCAN's own conduction band, whose electrons may hold the barrier up", "the calculated gap is 0.2 to 0.4 eV narrower than the measured one"]}, "run_times": ["structure search with the learned potential PET-MAD, 3 runs (109 to 163 atoms): 529 to 746 s each on 16 vCPUs (AMD EPYC).", "r²SCAN relaxation in our DFT code, 3 runs (109 to 163 atoms): 130 to 1,551 s each on 16 vCPUs (Intel Xeon).", "r²SCAN single point in our DFT code (154 atoms): 704 s on 16 vCPUs (AMD EPYC).", "r²SCAN single point in our DFT code (109 atoms): 186 s on 16 vCPUs (Intel Xeon).", "r²SCAN single point in our DFT code (163 atoms): 256 s on 60 vCPUs (AMD EPYC)."]}